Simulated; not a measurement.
{"formula": "C7H5CuN3O2", "space_group": "Pnma", "property": "phonon spectrum", "method": {"name": "harmonic phonons by finite displacements in r²SCAN+rVV10", "program": "The DFT code for the forces and phonopy 4.13 for the interpolation, with our own scripts for the force constants and sums", "known_error": "In our tests of r²SCAN on magnetic insulators, mostly with a U, the highest optical frequency at Γ, without any longitudinal shift, was typically 1% from the measured one and at worst 35% (17 crystals), and the entropy, which lacks the spins' part, up to 22% too low (4)."}, "notes": ["The force constants are from frozen waves at 8 distinct wavevectors, on a superlattice that is at least 13 Å across.", "The LO–TO splitting is from Born charges and ε∞ found by perturbation theory with PBEsol+U, on the crystal as relaxed in PBEsol+U, with a U of 7 eV on Cu, so the longitudinal modes and the highest frequency are less sure than the rest.", "The sums over the modes are given whether or not the crystal survives to each temperature, and leave out anharmonicity, thermal expansion and the spins' part.", "An instability between the calculated wavevectors could be missed, as could a weak one to a uniform strain.", "The Debye temperature is that of a Debye spectrum with the same mean frequency, and can lie far from the usual one, which rests on the sound waves.", "The dispersion's lines are in the reciprocal axes of the conventional cell, and run from Γ up to the wave that doubles the primitive cell. A point with * is interpolated, which is least sure for the lowest branches, and can make a real mode imaginary. At ζ = 0 the longitudinal modes have their shift for that direction. Only the lowest and the highest modes are listed, and … stands for the rest.", "Wavevectors q are in the reciprocal axes of the conventional cell.", "The remaining notes are on the crystal's structure and ground state.", "r²SCAN makes azides too stable beside N₂. So an azide can seem stable though the real one would release energy by giving off N₂.", "Without a U, the gap in r²SCAN+rVV10 of a compound with moments on an open d shell can be several times too narrow.", "r²SCAN+rVV10 can choose the wrong magnetic order, or give one to a crystal that really has none."], "caution": "Some of these results are doubtful; see the notes after them.", "structure": {"cell": {"a": 6.586, "b": 7.018, "c": 16.054}, "sites": [["Cu", "4a", 0, 0, 0], ["C", "4c", 0.0288, 0.25, 0.3944], ["C", "4c", 0.3249, 0.25, 0.0651], ["C", "4c", 0.4022, 0.25, 0.3129], ["C", "8d", 0.1222, 0.0779, 0.3736], ["C", "8d", 0.1917, 0.5781, 0.8328], ["O", "8d", 0.2471, 0.0889, 0.0505], ["N", "4c", 0.2544, 0.25, 0.6759], ["N", "4c", 0.3447, 0.25, 0.6152], ["N", "4c", 0.4465, 0.25, 0.5523], ["H", "4c", 0.5474, 0.25, 0.2813], ["H", "8d", 0.0467, 0.5547, 0.3884], ["H", "8d", 0.1229, 0.055, 0.8137]], "relaxed_in": "r²SCAN+rVV10", "starting_structure": "a measured one from the Crystallography Open Database"}, "values": {"has_imaginary_modes": null, "highest_frequency_cm-1": 3209, "optical_frequencies_at_gamma_cm-1": [30, 32, 45, 58, 60, 62, 69, 70, 71, 74, 77, 89, 95, 98, 101, 114, 114, 117, 118, 121, 131, 133, 134, 135, 141, 142, 143, 143, 148, 152, 152, 153, 158, 162, 168, 169, 172, 177, 178, 182, 184, 196, 196, 202, 205, 213, 226, 231, 232, 236, 237, 243, 252, 271, 272, 323, 323, 337, 340, 353, 354, 406, 408, 418, 420, 425, 426, 448, 448, 449, 450, 453, 456, 477, 477, 510, 511, 597, 597, 598, 598, 610, 610, 625, 626, 626, 627, 635, 635, 688, 688, 693, 694, 705, 706, 706, 707, 711, 711, 726, 726, 728, 730, 734, 742, 833, 834, 837, 838, 853, 853, 856, 857, 871, 871, 874, 874, 961, 963, 964, 964, 998, 998, 1000, 1001, 1019, 1019, 1022, 1022, 1024, 1024, 1027, 1028, 1051, 1051, 1051, 1051, 1092, 1092, 1095, 1095, 1166, 1167, 1167, 1168, 1168, 1168, 1170, 1170, 1192, 1193, 1195, 1195, 1324, 1324, 1325, 1325, 1326, 1326, 1326, 1328, 1371, 1372, 1372, 1373, 1393, 1393, 1396, 1403, 1462, 1464, 1466, 1468, 1511, 1511, 1512, 1512, 1541, 1541, 1573, 1574, 1611, 1613, 1616, 1618, 1625, 1625, 1625, 1625, 2146, 2158, 2158, 2164, 3183, 3183, 3183, 3183, 3192, 3192, 3192, 3192, 3197, 3197, 3198, 3198, 3206, 3207, 3207, 3207, 3208, 3208, 3209, 3209], "frequencies_at_zone_boundary_cm-1": {"q = (0, 0, 1/2)": [20, 20, 22, 22, 29, 29, 60, 60, 66, 66, 72, 72, 75, 75, 92, 92, 100, 100, 113, 113, 121, 121, 122, 122, 138, 138, 138, 138, 142, 142, 143, 143, 152, 152, 156, 156, 165, 165, 171, 171, 177, 177, 184, 184, 196, 196, 204, 204, 219, 219, 231, 231, 236, 236, 249, 249, 272, 272, 323, 323, 340, 340, 353, 353, 407, 407, 419, 419, 425, 425, 448, 448, 449, 449, 455, 455, 477, 477, 511, 511, 597, 597, 598, 598, 610, 610, 625, 625, 627, 627, 635, 635, 688, 688, 694, 694, 706, 706, 707, 707, 711, 711, 726, 726, 731, 731, 740, 740, 834, 834, 839, 839, 853, 853, 857, 857, 871, 871, 874, 874, 962, 962, 964, 964, 998, 998, 1000, 1000, 1019, 1019, 1022, 1022, 1024, 1024, 1027, 1027, 1051, 1051, 1052, 1052, 1092, 1092, 1095, 1095, 1167, 1167, 1167, 1167, 1168, 1168, 1170, 1170, 1192, 1192, 1196, 1196, 1324, 1324, 1325, 1325, 1326, 1326, 1328, 1328, 1372, 1372, 1373, 1373, 1393, 1393, 1403, 1403, 1463, 1463, 1467, 1467, 1511, 1511, 1512, 1512, 1541, 1541, 1573, 1573, 1612, 1612, 1617, 1617, 1625, 1625, 1625, 1625, 2158, 2158, 2164, 2164, 3183, 3183, 3183, 3183, 3192, 3192, 3192, 3192, 3198, 3198, 3198, 3198, 3206, 3206, 3207, 3207, 3209, 3209, 3209, 3209], "q = (1/2, 0, 1/2)": [34, 34, 42, 42, 42, 42, 55, 55, 67, 67, 69, 69, 80, 80, 89, 89, 96, 96, 106, 106, 117, 117, 119, 119, 124, 124, 132, 132, 146, 146, 150, 150, 155, 155, 162, 162, 170, 170, 175, 175, 176, 176, 182, 182, 198, 198, 202, 202, 221, 221, 230, 230, 236, 236, 242, 242, 275, 275, 322, 322, 338, 338, 353, 353, 406, 406, 419, 419, 424, 424, 448, 448, 454, 454, 455, 455, 476, 476, 510, 510, 597, 597, 598, 598, 612, 612, 626, 626, 626, 626, 634, 634, 689, 689, 693, 693, 702, 702, 705, 705, 711, 711, 726, 726, 738, 738, 742, 742, 831, 831, 832, 832, 853, 853, 857, 857, 872, 872, 873, 873, 963, 963, 964, 964, 999, 999, 999, 999, 1020, 1020, 1021, 1021, 1026, 1026, 1026, 1026, 1051, 1051, 1052, 1052, 1093, 1093, 1094, 1094, 1166, 1166, 1168, 1168, 1169, 1169, 1169, 1169, 1193, 1193, 1195, 1195, 1324, 1324, 1325, 1325, 1326, 1326, 1327, 1327, 1372, 1372, 1372, 1372, 1398, 1398, 1414, 1414, 1464, 1464, 1466, 1466, 1512, 1512, 1512, 1512, 1545, 1545, 1570, 1570, 1613, 1613, 1615, 1615, 1625, 1625, 1625, 1625, 2152, 2152, 2160, 2160, 3183, 3183, 3183, 3183, 3192, 3192, 3192, 3192, 3198, 3198, 3198, 3198, 3206, 3206, 3207, 3207, 3209, 3209, 3209, 3209], "q = (1/2, 0, 0)": [34, 34, 40, 40, 42, 42, 55, 55, 68, 68, 71, 71, 80, 80, 89, 89, 94, 94, 106, 106, 115, 115, 121, 121, 124, 124, 133, 133, 146, 146, 146, 146, 158, 158, 163, 163, 169, 169, 174, 174, 177, 177, 183, 183, 198, 198, 202, 202, 221, 221, 230, 230, 236, 236, 242, 242, 275, 275, 322, 322, 338, 338, 353, 353, 406, 406, 419, 419, 424, 424, 448, 448, 454, 454, 455, 455, 476, 476, 510, 510, 598, 598, 598, 598, 612, 612, 626, 626, 626, 626, 634, 634, 689, 689, 693, 693, 702, 702, 705, 705, 711, 711, 726, 726, 737, 737, 742, 742, 831, 831, 832, 832, 853, 853, 857, 857, 872, 872, 873, 873, 963, 963, 964, 964, 999, 999, 999, 999, 1020, 1020, 1021, 1021, 1026, 1026, 1026, 1026, 1051, 1051, 1052, 1052, 1093, 1093, 1094, 1094, 1166, 1166, 1168, 1168, 1169, 1169, 1169, 1169, 1193, 1193, 1195, 1195, 1324, 1324, 1325, 1325, 1326, 1326, 1327, 1327, 1372, 1372, 1372, 1372, 1398, 1398, 1414, 1414, 1464, 1464, 1466, 1466, 1512, 1512, 1512, 1512, 1545, 1545, 1570, 1570, 1613, 1613, 1615, 1615, 1625, 1625, 1625, 1625, 2152, 2152, 2160, 2160, 3183, 3183, 3183, 3183, 3192, 3192, 3192, 3192, 3198, 3198, 3198, 3198, 3206, 3206, 3207, 3207, 3209, 3209, 3209, 3209], "q = (1/2, 1/2, 1/2)": [35, 35, 35, 35, 63, 63, 63, 63, 82, 82, 82, 82, 95, 95, 95, 95, 101, 101, 101, 101, 116, 116, 116, 116, 125, 125, 125, 125, 144, 144, 144, 144, 146, 146, 146, 146, 167, 167, 167, 167, 181, 181, 181, 181, 209, 209, 209, 209, 233, 233, 233, 233, 250, 250, 250, 250, 279, 279, 279, 279, 348, 348, 348, 348, 423, 423, 423, 423, 432, 432, 432, 432, 454, 454, 454, 454, 495, 495, 495, 495, 597, 597, 597, 597, 622, 622, 622, 622, 631, 631, 631, 631, 690, 690, 690, 690, 702, 702, 702, 702, 718, 718, 718, 718, 734, 734, 734, 734, 829, 829, 829, 829, 855, 855, 855, 855, 881, 881, 881, 881, 960, 960, 960, 960, 1003, 1003, 1003, 1003, 1018, 1018, 1018, 1018, 1023, 1023, 1023, 1023, 1046, 1046, 1046, 1046, 1097, 1097, 1097, 1097, 1164, 1164, 1164, 1164, 1173, 1173, 1173, 1173, 1184, 1184, 1184, 1184, 1325, 1325, 1325, 1325, 1330, 1330, 1330, 1330, 1373, 1373, 1373, 1373, 1400, 1400, 1400, 1400, 1468, 1468, 1468, 1468, 1509, 1509, 1509, 1509, 1568, 1568, 1568, 1568, 1617, 1617, 1617, 1617, 1622, 1622, 1622, 1622, 2152, 2152, 2152, 2152, 3183, 3183, 3183, 3183, 3192, 3192, 3192, 3192, 3197, 3197, 3197, 3197, 3207, 3207, 3207, 3207, 3208, 3208, 3208, 3208], "q = (1/2, 1/2, 0)": [36, 36, 36, 36, 63, 63, 63, 63, 82, 82, 82, 82, 94, 94, 94, 94, 102, 102, 102, 102, 115, 115, 115, 115, 126, 126, 126, 126, 144, 144, 144, 144, 146, 146, 146, 146, 167, 167, 167, 167, 181, 181, 181, 181, 209, 209, 209, 209, 233, 233, 233, 233, 250, 250, 250, 250, 279, 279, 279, 279, 348, 348, 348, 348, 423, 423, 423, 423, 432, 432, 432, 432, 454, 454, 454, 454, 495, 495, 495, 495, 597, 597, 597, 597, 622, 622, 622, 622, 631, 631, 631, 631, 690, 690, 690, 690, 702, 702, 702, 702, 718, 718, 718, 718, 734, 734, 734, 734, 829, 829, 829, 829, 855, 855, 855, 855, 881, 881, 881, 881, 960, 960, 960, 960, 1003, 1003, 1003, 1003, 1018, 1018, 1018, 1018, 1023, 1023, 1023, 1023, 1046, 1046, 1046, 1046, 1097, 1097, 1097, 1097, 1164, 1164, 1164, 1164, 1173, 1173, 1173, 1173, 1184, 1184, 1184, 1184, 1325, 1325, 1325, 1325, 1330, 1330, 1330, 1330, 1373, 1373, 1373, 1373, 1400, 1400, 1400, 1400, 1468, 1468, 1468, 1468, 1509, 1509, 1509, 1509, 1568, 1568, 1568, 1568, 1617, 1617, 1617, 1617, 1622, 1622, 1622, 1622, 2152, 2152, 2152, 2152, 3183, 3183, 3183, 3183, 3192, 3192, 3192, 3192, 3197, 3197, 3197, 3197, 3208, 3208, 3208, 3208, 3208, 3208, 3208, 3208], "q = (0, 1/2, 1/2)": [36, 36, 37, 37, 59, 59, 59, 59, 72, 72, 82, 82, 90, 90, 94, 94, 99, 99, 105, 105, 108, 108, 113, 113, 130, 130, 140, 140, 144, 144, 150, 150, 150, 150, 151, 151, 168, 168, 169, 169, 176, 176, 189, 189, 197, 197, 207, 207, 229, 229, 239, 239, 250, 250, 252, 252, 280, 280, 280, 280, 348, 348, 349, 349, 422, 422, 424, 424, 433, 433, 433, 433, 448, 448, 454, 454, 496, 496, 496, 496, 597, 597, 597, 597, 622, 622, 622, 622, 631, 631, 631, 631, 690, 690, 690, 690, 704, 704, 705, 705, 718, 718, 718, 718, 729, 729, 730, 730, 832, 832, 834, 834, 854, 854, 855, 855, 877, 877, 880, 880, 959, 959, 960, 960, 1002, 1002, 1007, 1007, 1016, 1016, 1020, 1020, 1022, 1022, 1024, 1024, 1045, 1045, 1046, 1046, 1096, 1096, 1098, 1098, 1164, 1164, 1164, 1164, 1173, 1173, 1174, 1174, 1183, 1183, 1185, 1185, 1324, 1324, 1325, 1325, 1331, 1331, 1331, 1331, 1373, 1373, 1373, 1373, 1392, 1392, 1397, 1397, 1466, 1466, 1470, 1470, 1508, 1508, 1509, 1509, 1573, 1573, 1574, 1574, 1616, 1616, 1618, 1618, 1622, 1622, 1623, 1623, 2149, 2149, 2155, 2155, 3183, 3183, 3183, 3183, 3192, 3192, 3192, 3192, 3197, 3197, 3197, 3197, 3207, 3207, 3207, 3207, 3208, 3208, 3208, 3208], "q = (0, 1/2, 0)": [36, 36, 38, 38, 57, 57, 57, 57, 76, 76, 79, 79, 90, 90, 97, 97, 100, 100, 106, 106, 107, 107, 111, 111, 131, 131, 140, 140, 144, 144, 146, 146, 151, 151, 154, 154, 166, 166, 171, 171, 178, 178, 186, 186, 198, 198, 208, 208, 229, 229, 239, 239, 251, 251, 252, 252, 279, 279, 280, 280, 348, 348, 349, 349, 422, 422, 424, 424, 433, 433, 434, 434, 448, 448, 454, 454, 496, 496, 496, 496, 597, 597, 597, 597, 622, 622, 622, 622, 631, 631, 631, 631, 690, 690, 690, 690, 704, 704, 705, 705, 718, 718, 718, 718, 729, 729, 730, 730, 832, 832, 834, 834, 854, 854, 855, 855, 877, 877, 880, 880, 959, 959, 960, 960, 1002, 1002, 1007, 1007, 1016, 1016, 1020, 1020, 1022, 1022, 1023, 1023, 1045, 1045, 1046, 1046, 1096, 1096, 1098, 1098, 1164, 1164, 1164, 1164, 1173, 1173, 1174, 1174, 1183, 1183, 1185, 1185, 1324, 1324, 1325, 1325, 1331, 1331, 1331, 1331, 1372, 1372, 1373, 1373, 1392, 1392, 1397, 1397, 1466, 1466, 1470, 1470, 1508, 1508, 1509, 1509, 1572, 1572, 1575, 1575, 1616, 1616, 1617, 1617, 1622, 1622, 1623, 1623, 2148, 2148, 2156, 2156, 3183, 3183, 3183, 3183, 3192, 3192, 3192, 3192, 3197, 3197, 3198, 3198, 3207, 3207, 3208, 3208, 3208, 3208, 3208, 3208]}, "dispersion_cm-1": {"(ζ, 0, 0)": {"ζ = 0": [0, 0, 0, 30, 32, 46, 58, 60, 63, 69, 70, 71, 74, 77, 89, 97, 98, "…", 3207, 3207, 3207, 3209, 3209, 3209, 3209], "ζ = 1/4*": [22, 27, 34, 35, 36, 44, 50, 64, 67, 69, 72, 72, 74, 80, 89, "…", 3207, 3209, 3209, 3209, 3209], "ζ = 1/2": [34, 34, 40, 40, 42, 42, 55, 55, 68, 68, 71, 71, 80, 80, 89, 89, 94, 94, 106, 106, 115, 115, 121, 121, 124, 124, 133, 133, 146, 146, "…", 3198, 3198, 3206, 3206, 3207, 3207, 3209, 3209, 3209, 3209]}, "(0, ζ, 0)": {"ζ = 0": [0, 0, 0, 30, 32, 45, 58, 60, 63, 69, 70, 71, 74, 77, 89, 95, 98, "…", 3206, 3207, 3207, 3207, 3209, 3209, 3209, 3209], "ζ = 1/4*": [22, 28, 33, 42, 49, 52, 54, 60, 69, 71, 71, 71, 80, 84, 93, 94, "…", 3207, 3207, 3207, 3208, 3208, 3208, 3209], "ζ = 1/2": [36, 36, 38, 38, 57, 57, 57, 57, 76, 76, 79, 79, 90, 90, 97, 97, 99, 99, 106, 106, 107, 107, 111, 111, 131, 131, 140, 140, 144, 144, "…", 3198, 3198, 3207, 3207, 3207, 3207, 3208, 3208, 3208, 3208]}, "(0, 0, ζ)": {"ζ = 0": [0, 0, 0, 30, 32, 45, 58, 60, 63, 69, 70, 71, 74, 77, 90, 95, 98, "…", 3206, 3207, 3207, 3207, 3209, 3209, 3209, 3209], "ζ = 1/4*": [10, 12, 15, 27, 30, 40, 59, 61, 63, 68, 71, 72, 74, 77, 91, "…", 3206, 3206, 3207, 3207, 3209, 3209, 3209, 3209], "ζ = 1/2": [20, 20, 22, 22, 29, 29, 60, 60, 66, 66, 72, 72, 75, 75, 92, 92, 100, 100, 113, 113, 121, 121, 122, 122, 137, 137, 138, 138, 142, 142, "…", 3198, 3198, 3206, 3206, 3207, 3207, 3209, 3209, 3209, 3209]}}, "density_of_states": {"bin_width_cm-1": 200, "percent_of_modes": [21, 8, 9, 11, 8, 14, 7, 6, 4, 0, 2, 0, 0, 0, 0, 6, 4]}, "mean_frequency_cm-1": 975, "mean_frequency_by_element_cm-1": {"Cu": 199, "C": 864, "O": 519, "N": 647, "H": 1665}, "debye_temperature_of_the_mean_frequency_K": 1870, "widest_gap_cm-1": 1018, "branch_groups": [{"branches": 60, "range_cm-1": [0, 323], "kinetic_energy_percent": {"C": 34, "N": 27, "O": 18, "Cu": 17}}, {"branches": 4, "range_cm-1": [337, 354], "kinetic_energy_percent": {"O": 30, "C": 28, "Cu": 24, "N": 12}}, {"branches": 12, "range_cm-1": [406, 456], "kinetic_energy_percent": {"C": 51, "N": 28, "H": 16}}, {"branches": 4, "range_cm-1": [476, 514], "kinetic_energy_percent": {"O": 50, "C": 37}}, {"branches": 4, "range_cm-1": [597, 598], "kinetic_energy_percent": {"N": 98}}, {"branches": 8, "range_cm-1": [610, 635], "kinetic_energy_percent": {"C": 57, "O": 34}}, {"branches": 4, "range_cm-1": [688, 695], "kinetic_energy_percent": {"C": 63, "O": 30}}, {"branches": 12, "range_cm-1": [702, 743], "kinetic_energy_percent": {"C": 39, "N": 33, "H": 25}}, {"branches": 4, "range_cm-1": [829, 840], "kinetic_energy_percent": {"C": 60, "H": 35}}, {"branches": 4, "range_cm-1": [853, 857], "kinetic_energy_percent": {"O": 48, "C": 47}}, {"branches": 4, "range_cm-1": [871, 881], "kinetic_energy_percent": {"H": 79, "C": 20}}, {"branches": 4, "range_cm-1": [959, 965], "kinetic_energy_percent": {"H": 69, "C": 30}}, {"branches": 4, "range_cm-1": [998, 1007], "kinetic_energy_percent": {"H": 73, "C": 27}}, {"branches": 8, "range_cm-1": [1016, 1028], "kinetic_energy_percent": {"C": 60, "H": 40}}, {"branches": 4, "range_cm-1": [1045, 1052], "kinetic_energy_percent": {"C": 52, "H": 48}}, {"branches": 4, "range_cm-1": [1092, 1098], "kinetic_energy_percent": {"H": 64, "C": 36}}, {"branches": 8, "range_cm-1": [1164, 1174], "kinetic_energy_percent": {"H": 62, "C": 30}}, {"branches": 4, "range_cm-1": [1183, 1196], "kinetic_energy_percent": {"H": 73, "C": 23}}, {"branches": 8, "range_cm-1": [1323, 1331], "kinetic_energy_percent": {"N": 50, "H": 36, "C": 14}}, {"branches": 4, "range_cm-1": [1371, 1373], "kinetic_energy_percent": {"C": 96}}, {"branches": 4, "range_cm-1": [1391, 1422], "kinetic_energy_percent": {"C": 64, "O": 34}}, {"branches": 4, "range_cm-1": [1462, 1470], "kinetic_energy_percent": {"C": 59, "H": 39}}, {"branches": 4, "range_cm-1": [1508, 1512], "kinetic_energy_percent": {"C": 60, "H": 40}}, {"branches": 4, "range_cm-1": [1541, 1577], "kinetic_energy_percent": {"C": 72, "O": 25}}, {"branches": 8, "range_cm-1": [1611, 1625], "kinetic_energy_percent": {"C": 90}}, {"branches": 4, "range_cm-1": [2146, 2165], "kinetic_energy_percent": {"N": 100}}, {"branches": 4, "range_cm-1": [3183, 3183], "kinetic_energy_percent": {"H": 92}}, {"branches": 8, "range_cm-1": [3192, 3198], "kinetic_energy_percent": {"H": 92}}, {"branches": 8, "range_cm-1": [3206, 3209], "kinetic_energy_percent": {"H": 91}}], "zero_point_energy_meV_per_atom": 181.3, "vibrational_free_energy_meV_per_atom": {"50 K": 181, "100 K": 180, "200 K": 173, "298 K": 162, "600 K": 108, "1000 K": -4}, "vibrational_entropy_J_per_K_mol_atoms": {"50 K": 1.5, "100 K": 4.0, "200 K": 8.5, "298 K": 12.3, "600 K": 22.0, "1000 K": 31.5}, "isochoric_heat_capacity_J_per_K_mol_atoms": {"50 K": 2.5, "100 K": 5.0, "200 K": 8.2, "298 K": 10.9, "600 K": 16.8, "1000 K": 20.4}, "isochoric_specific_heat_at_298_K_J_per_g_K": 0.865, "mean_on_site_force_constant_N_per_m": {"Cu": 214, "C": 796, "O": 434, "N": 693, "H": 231}, "rms_displacement_along_one_axis_at_298_K_Å": null, "rms_displacement_along_one_axis_at_0_K_Å": null, "rms_displacement_by_axis_at_298_K_Å": null}, "ground_state": {"method": "r²SCAN+rVV10", "program": "dft", "energy_above_hull_meV_per_atom": 318, "magnetic_order": "ferromagnetic", "kind_of_order_is_decided_in_this_method": false}, "notes_on_the_results": {"notes": ["The mode of 20 cm⁻¹ at q = (0, 0, 1/2) is within the calculation's noise of zero, and so might be imaginary.", "The optical frequencies at Γ are without the shift of the longitudinal modes, which takes none above the highest.", "The zone's boundary is listed only where a wave doubles the cell. The softest mode there has 32% of its kinetic energy on C, 31% on Cu, 19% on N and 16% on O, and moves the atoms mostly along b.", "A mode at Γ or on the zone's boundary is too soft, beside the calculation's noise, to be sure of its frequency or that it's real, so the displacements are unsettled and may be far off, and the sums at 50 to 200 K are less sure than the rest.", "The forces are those of its calculated ferromagnetic order at 0 K.", "The remaining notes are on the crystal's structure and ground state.", "Its volume ends 8% smaller than in the measured structure from which it began. The calculation leaves out thermal and zero-point expansion.", "The magnetic order is undecided, since the lowest states are too close to rank with confidence."]}, "run_times": {"this_property": ["r²SCAN+rVV10 single point, 269 runs (spin-polarised): from 64 s (72 atoms, 64 k-points) to 12 min (144 atoms, 32 k-points) on 16 vCPUs, summing to 22 h.", "PBEsol+U single point, 2 runs (72 atoms, 18 k-points, spin-polarised): 22 to 25 s each on 16 vCPUs (Intel Xeon).", "PBEsol+U search for the lowest filling of the orbitals (72 atoms, 4 k-points, spin-polarised, light settings): 7.6 min on 4 vCPUs (Intel Xeon).", "PBEsol+U relaxation, 3 runs (72 atoms, spin-polarised): from 23 s (12 k-points, 2 steps) to 1.9 min (18 k-points, 14 steps) on 16 vCPUs, summing to 2.7 min.", "PBEsol+U single point with band energies, 2 runs (72 atoms, 60 k-points, spin-polarised): 37 s (bands at 4 k-points) and 63 s (bands at 33 k-points) on 16 vCPUs (Intel Xeon).", "PBEsol+U DFPT permittivity and Born charges with their ground state (72 atoms, 18 k-points, further k-points of its own for the field's response, spin-polarised): 2.2 min on 16 vCPUs (Intel Xeon).", "phonopy, phonon spectrum and thermal properties from given force constants (72 atoms): 17 s on 4 vCPUs (AMD EPYC).", "phonopy, phonon density of states from given force constants (72 atoms): 5 s on 4 vCPUs (AMD EPYC).", "phonopy, phonon dispersion from given force constants (72 atoms): 3 s on 4 vCPUs (AMD EPYC).", "Together these used 361 vCPU-hours."]}}